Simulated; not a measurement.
{"formula": "NiI2", "space_group": "R-3m", "property": "relaxed structure and ground state", "method": {"name": "PBE", "program": "dft", "in_general": "The crystal is relaxed with density functional theory in a plane-wave PAW code, using PBE, a GGA functional, with spin. DFT starts from a learned potential's guess (PET-MAD or PET-OMat) where that lies near the starting structure, and from the starting structure too where the guess goes far. A few collinear magnetic orders are tried wherever a moment survives, and the relaxation keeps the starting symmetry unless such an order lowers it. All this is at 0 K, for perfectly ordered crystals, without zero-point energy, spin–orbit coupling, a Hubbard U or long-range dispersion forces.", "caveats": ["Spin–orbit coupling, which is left out, may narrow or close this gap. In our tests on 207 iodides, pooled over methods from PBE and r²SCAN to hybrids and G₀W₀, it took 0.2 eV off the gap in the median, and up to 0.5."]}, "structure": {"cell": {"a": 3.965, "c": 21.544}, "sites": [["Ni", "3a", 0, 0, 0], ["I", "6c", 0, 0, 0.2633]], "relaxed_in": "PBE", "starting_structure": "a calculated one from the Materials Project", "before_relaxation": {"space_group": "R-3m", "cell": {"a": 3.955, "c": 21.024}, "sites": [["Ni", "3a", 0, 0, 0], ["I", "6c", 0, 0, 0.2605]]}}, "values": {"volume_Å3_per_atom": 32.59, "density_g_per_cm3": 5.31, "formation_energy_eV_per_atom": -0.13, "band_gap_eV": 0.4, "least_direct_gap_eV": 0.58, "magnetic_order": "antiferromagnetic", "net_spin_moment_μB_per_formula_unit": 0.0, "largest_atomic_spin_moment_μB": 1.26}, "notes_on_the_results": {"notes": ["Relaxed NiI₂: space group R-3m, 3 atoms in the primitive cell, 32.59 Å³ per atom, 5.31 g/cm³", "Neighbours: Ni has 6 I at 2.74 Å [NiI₆ octahedron]. I has 3 Ni at 2.74 Å. The shortest Ni–Ni distance is 3.96 Å.", "The strongest bonds, judged by their lengths, form layers, and the shortest contact between those is I–I at 4.75 Å.", "Formation energy: −0.130 eV per atom, from ferromagnetic fcc Ni (space group Fm-3m) and solid I₂ (space group Cmce).", "Magnetism: antiferromagnetic, with no net moment. Spins are parallel out to 6.87 Å, and opposed in all of the Ni–Ni pairs at 7.54 Å and in none at 7.93 Å. The spins form alternating (001) layers, 7.2 Å apart. The moments within atomic spheres, whose radii are about 0.4 of each atom's shortest bond and so grow with it, are Ni ±1.26, I ±0.22 μB.", "This is the lowest state found from 11 collinear starts. On one structure close to the final one, rougher runs with fewer k-points give the states these energies in meV per Ni, by the share of Ni–Ni pairs that are opposed: this order (none at 3.96 Å and all at 7.54 Å), −6.7; parallel, 0; 2/3 at 3.96 Å and 1/3 at 7.54 Å, +27; 2/3 at 3.96 Å and 2/3 at 7.54 Å, +32. With each relaxed and with the full k-points, this state lies 4.5 meV per Ni below parallel spins.", "Band gap (PBE): 0.40 eV, indirect. The least direct gap is 0.58 eV. That is in the zone of the magnetic cell, which is twice as large as the crystal's primitive cell and folds its bands. Spin–orbit coupling, which is left out, may narrow or close this gap. In our tests on 207 iodides, pooled over methods from PBE and r²SCAN to hybrids and G₀W₀, it took 0.2 eV off the gap in the median, and up to 0.5."]}, "run_times": {"this_calculation": ["PBE single point, 16 runs: from 1 s (3 atoms, 196 k-points, light settings) to 55 s (12 atoms, 64 k-points, spin-polarised, light settings) on 4 vCPUs, summing to 2.9 min.", "PBE relaxation, 3 runs (3 atoms, spin-polarised): from 9 s (400 k-points, 2 steps) to 77 s (242 k-points, 11 steps) on 4 vCPUs, summing to 97 s.", "PBE relaxation, 3 runs (spin-polarised): from 32 s (6 atoms, 256 k-points, 12 steps) to 95 s (12 atoms, 48 k-points, 22 steps) on 16 vCPUs, summing to 2.9 min.", "PBE single point with band energies, 3 runs (6 atoms, 256 k-points, spin-polarised): from 8 s (bands at 15 k-points) to 16 s (bands at 89 k-points) on 4 vCPUs (AMD EPYC), summing to 34 s.", "Together these used 67 vCPU-minutes."]}}